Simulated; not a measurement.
{"formula": "Nd2B8O15", "space_group": "P2/c", "property": "band gap under pressure", "method": {"name": "r²SCAN, from cells of slightly less and more volume with the shape and atoms relaxed, at 0 K", "program": "our DFT code", "known_error": "In our tests of r²SCAN on nine mostly stiff crystals without moments, the gap's dE/d ln V was on average 1.0 eV from the measured one and its dE/dP 7 meV per GPa, though a soft crystal's error per GPa can be many times that; none of those tests used our PAW files with 4f in the core."}, "notes": ["With 4f held in the core, the band edges are those of the other electrons, and the real crystal may have a 4f level between them.", "The remaining notes are on the crystal's structure and ground state.", "Nd is calculated as trivalent, with its 4f electrons held in the core, so their moment and levels are left out. Its PAW file is pslibrary's, regenerated with an added f projector that was set by agreement with VASP.", "The gap in r²SCAN is usually too narrow, but the 4f levels that are left out, above all Pr's and Tb's, can really lie inside a wide gap, and make the real one narrower still."], "structure": {"cell": {"a": 9.115, "b": 4.199, "c": 12.467, "beta": 116.95}, "sites": [["Nd", "4g", 0.1417, 0.2391, 0.4476], ["B", "4g", 0.1059, 0.2854, 0.7037], ["B", "4g", 0.283, 0.2294, 0.234], ["B", "4g", 0.4057, 0.2844, 0.8734], ["B", "4g", 0.4126, 0.2078, 0.0852], ["O", "2e", 0, 0.8531, 0.25], ["O", "4g", 0.0253, 0.2433, 0.5777], ["O", "4g", 0.1397, 0.3774, 0.2358], ["O", "4g", 0.2768, 0.1206, 0.7628], ["O", "4g", 0.2853, 0.2749, 0.1213], ["O", "4g", 0.3372, 0.3108, 0.9587], ["O", "4g", 0.4279, 0.3761, 0.3389], ["O", "4g", 0.4413, 0.1302, 0.5883]], "relaxed_in": "r²SCAN", "starting_structure": "a calculated one from the Materials Project"}, "values": {"gap_slope_with_pressure_meV_per_GPa": 16.1, "gap_slope_with_log_volume_eV": -3.15, "least_direct_gap_slope_with_log_volume_eV": -3.14, "hydrostatic_bulk_modulus_GPa": 195}, "ground_state": {"method": "r²SCAN", "program": "our DFT code", "energy_above_hull_meV_per_atom": 10, "band_gap_eV": 5.83, "magnetic_order_without_4f_moments": "none"}, "notes_on_the_results": {"notes": ["With 2% less and more volume (steps of 0.02 in ln V), and the shape and atoms relaxed, the pressure changes by +4.06 and −3.73 GPa, which is a bulk modulus of 195 GPa. Each 1% of volume changes a by 0.32%, b by 0.32% and c by 0.36%, and the angles too.", "The r²SCAN gap changes by +61 meV when squeezed and by −64 meV when stretched, so dE/d ln V is −3.15 eV and dE/dP is 16.1 meV per GPa.", "The gap stays direct, so the least direct gap has nearly the same slope."]}, "run_times": {"this_property": ["Our DFT code, r²SCAN relaxation in a fixed cell, 7 runs (50 atoms, 96 k-points): from 22 s (3 steps) to 99 s (5 steps) on 16 vCPUs, summing to 7.0 min.", "Our DFT code, r²SCAN single point with band energies, 3 runs (50 atoms, 24 k-points, bands at 30 k-points): 9 to 25 s each on 16 vCPUs, summing to 51 s.", "Together these used 2.1 vCPU-hours."]}}